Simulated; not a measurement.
{"series": "Knocking atoms off TiN(111), with a full layer of O in the places of the next N, and H on one O in three, along the normal", "what_changes": "the kicked atoms", "about": "These values are gathered from the members' own records, and the series may have further members that aren't given here. A pair of members is compared in the methods that have both. The methods disagree on it if two put it in opposite orders, each by more than any stated margin, and it's otherwise too close to tell if one is within that margin. Signs are counted likewise. A percentage is null where the mean size is within the margin. Agreement between methods doesn't show that they're right.", "quantities": [{"quantity": "the least kick that takes it off, in eV", "methods_and_checks": ["Molecular dynamics in r²SCAN in VASP, on few k-points, with each threshold found to within 3%. Where surfaces are compared, each has one site, chosen for its few bonds to the host, and beside a foreign atom if any is. It needn't be the easiest site. A group's atoms all get the same velocity, and the threshold for a recoil of just one of them could be quite different. A sample was searched again in other functionals. Three thresholds in r²SCAN were checked against electron-beam damage. A threshold's largest part is the energy to free an atom, which was checked by 24 elements' cohesive energies, without zero-point or spin–orbit terms. In r²SCAN those are a mean of 0.36 eV (6%) off, and the differences between elements 0.51 eV (25%), of which 94% have the right sign. The three thresholds meet the marks that were set beforehand, and those differences miss theirs, of 20%. Neither check has a surface of this sort, so it's unchecked."], "members": [{"member": "N from atom 60, with 6 bonds to Ti", "note": "NH leaves. It probably has to squeeze past another atom.", "r²SCAN": 17.3}, {"member": "OH from atom 84, with 3 bonds to Ti", "r²SCAN": 6.14}, {"member": "Ti from atom 72, with 6 bonds to N and O", "note": "The search was stopped before any trial had given a result, for want of computing time. It probably has to squeeze past another atom."}, {"member": "TiO from atom 72, with 7 bonds to N, O and Ti", "note": "The search was stopped unfinished, for want of computing time. A kick of 16.02 eV took the Ti off, as TiO. One of 12.13 eV didn't. It probably has to squeeze past another atom. Its own record lists doubts."}]}, {"quantity": "the frozen removal energy, in eV", "methods_and_checks": ["In VASP, on few k-points. The energy to take the kicked atoms far away with every atom frozen, theirs and the slab's, as single points on the r²SCAN structure. The slab and the free atoms are each neutral, and each the lowest that a few starting spins led to. The other methods start from r²SCAN's electronic states, and only rVV10 has long-range dispersion. Nothing relaxes, so it's more than a desorption energy. It can't be measured."], "members": [{"member": "N from atom 60, with 6 bonds to Ti", "r²SCAN": 8.34, "r²SCAN+rVV10": 8.52, "PBEsol": 8.9, "RPBE": 7.64}, {"member": "OH from atom 84, with 3 bonds to Ti", "r²SCAN": 5.62, "r²SCAN+rVV10": 5.76, "PBEsol": 5.81, "RPBE": 4.89}, {"member": "Ti from atom 72, with 6 bonds to N and O", "r²SCAN": 9.86, "r²SCAN+rVV10": 10.19, "PBEsol": 11.31, "RPBE": 9.12}, {"member": "TiO from atom 72, with 7 bonds to N, O and Ti", "note": "Its own record lists doubts.", "r²SCAN": 11.23, "r²SCAN+rVV10": 11.66, "PBEsol": 11.93, "RPBE": 9.46}], "agreement": {"margin": 0.1, "all methods": {"on_each_member's_sign": {"agree": 4, "disagree": 0}, "on_each_pair's_order": {"agree": 6, "disagree": 0}}, "r²SCAN+rVV10 against r²SCAN": {"on_each_member's_sign": {"agree": 4, "disagree": 0}, "on_each_pair's_order": {"agree": 6, "disagree": 0}, "mean_difference": 0.27, "mean_absolute_difference_as_percent_of_the_mean_size": 3.1, "mean_absolute_difference_in_changes_between_members_as_percent_of_their_mean_size": 5.6}, "PBEsol against r²SCAN": {"on_each_member's_sign": {"agree": 4, "disagree": 0}, "on_each_pair's_order": {"agree": 6, "disagree": 0}, "mean_difference": 0.725, "mean_absolute_difference_as_percent_of_the_mean_size": 8.3, "mean_absolute_difference_in_changes_between_members_as_percent_of_their_mean_size": 21.4}, "RPBE against r²SCAN": {"on_each_member's_sign": {"agree": 4, "disagree": 0}, "on_each_pair's_order": {"agree": 6, "disagree": 0}, "mean_difference": -0.985, "mean_absolute_difference_as_percent_of_the_mean_size": 11.2, "mean_absolute_difference_in_changes_between_members_as_percent_of_their_mean_size": 17.5}}}]}